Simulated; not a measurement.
{"formula": "La6RhO12", "space_group": "R-3", "property": "band gap and magnetic moments under pressure", "method": {"name": "r²SCAN, from cells of slightly less and more volume with the shape and atoms relaxed, at 0 K", "program": "dft", "known_error": "In our tests of r²SCAN on nine mostly stiff crystals without moments, the gap's dE/d ln V was on average 1.0 eV from the measured one and its dE/dP 7 meV per GPa, though a soft crystal's error per GPa can be many times that, and those tests say nothing of a magnet's slopes."}, "notes": ["The remaining notes are on the crystal's structure and ground state.", "r²SCAN can choose the wrong magnetic order, or give one to a crystal that really has none."], "caution": "Some of these results are doubtful; see the notes after them.", "structure": {"cell": {"a": 10.286, "c": 9.934}, "sites": [["La", "18f", 0.0486, 0.2566, 0.6489], ["Rh", "3a", 0, 0, 0], ["O", "18f", 0.0381, 0.2281, 0.4052], ["O", "18f", 0.0428, 0.178, 0.894]], "relaxed_in": "r²SCAN", "starting_structure": "a calculated one from the Alexandria database"}, "values": {"gap_slope_with_pressure_meV_per_GPa": -4.5, "gap_slope_with_log_volume_eV": 0.58, "least_direct_gap_slope_with_log_volume_eV": 0.58, "log_moment_slope_with_log_volume": 0.04, "hydrostatic_bulk_modulus_GPa": 128}, "ground_state": {"method": "r²SCAN", "program": "dft", "energy_above_hull_meV_per_atom": 45, "band_gap_eV": 0.74, "magnetic_order": "ferromagnetic", "kind_of_order_is_decided_in_this_method": false}, "notes_on_the_results": {"notes": ["With 2% less and more volume (steps of 0.02 in ln V), and the shape and atoms relaxed, in the same magnetic order, the pressure changes by +2.67 and −2.44 GPa, which is a bulk modulus of 128 GPa. Each 1% of volume changes a by 0.32% and c by 0.36%.", "The r²SCAN gap changes by −13 meV when squeezed and by +10 meV when stretched, so dE/d ln V is 0.58 eV and dE/dP is −4.5 meV per GPa.", "The gap stays direct, so the least direct gap has nearly the same slope.", "The integral of the spin density's size, which is 0.17 μB per atom, changes by −0.07% when squeezed and by +0.07% when stretched, so d ln m/d ln V is 0.04. The net moment doesn't change.", "A slope of under 1 eV in the volume is within the method's error, so even its sign is unsure.", "The remaining notes are on the crystal's structure and ground state.", "The magnetic order is undecided, since the lowest states are too close to rank with confidence.", "The gap depends on the order: in r²SCAN and on the same k-points, another state, with opposed spins and no net moment, has a gap that is 0.06 eV wider.", "Without a U, the gap in r²SCAN of a compound with moments on an open d shell can be several times too narrow.", "The ground state leaves out spin–orbit coupling, which is strong on Rh, and can change or remove the moments, and with them the order and any gap."]}, "run_times": {"this_property": ["r²SCAN relaxation in a fixed cell, 5 runs (19 atoms, 162 k-points, spin-polarised): from 21 s (3 steps) to 34 s (5 steps) on 16 vCPUs (AMD EPYC), summing to 2.3 min.", "r²SCAN single point with band energies, 3 runs (19 atoms, 162 k-points, bands at 42 k-points, spin-polarised): 23 to 30 s each on 16 vCPUs (AMD EPYC), summing to 76 s.", "Together these used 58 vCPU-minutes."]}}